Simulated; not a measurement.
{"formula": "CeY2S5", "space_group": "Cmcm", "property": "refractive index and optical absorption", "method": {"name": "r²SCAN+rVV10 by independent particles, moved to HSE06's gap, without excitons, local fields, phonons or spin–orbit coupling", "program": "dft", "known_error": "In our tests on 54 crystals with direct gaps over 1.2 eV, it missed the refractive index measured below the gap by 3% on average, while Abbe numbers were about a quarter too high, and absorption near the edge was often only half the measured."}, "notes": ["r²SCAN+rVV10 misplaces the f levels of Ce, so the transitions from or to them are unreliable.", "The onsets share the error of HSE06's gap. In our three tests on gaps that end in an empty f level, HSE06 without spin–orbit coupling lay 0 to 1.1 eV above the measured optical gap.", "The remaining notes are on the crystal's structure and ground state.", "r²SCAN leaves the 4f electron of trivalent Ce at the Fermi level, which can make an insulator a metal. A partly filled 4f shell has several states in r²SCAN, and a calculation can end in one that is up to 0.1 eV per atom above the lowest."], "caution": "Some of these results are doubtful; see the notes after them.", "values": {"refractive_index_at_long_wavelengths": 2.42, "electronic_permittivity": 5.86, "refractive_index_at_589_nm": 2.93, "refractive_index_at_589_nm_by_polarisation": {"along a": 2.69, "along b": 3.0, "along c": 3.08}, "birefringence_at_long_wavelengths": 0.198, "birefringence_at_589_nm": 0.394, "abbe_number": null, "onset_of_direct_absorption_at_1_per_μm_eV": 2.06, "onset_above_band_gap_eV": 0.15, "onset_of_direct_absorption_at_10_per_μm_eV": 2.39, "direct_absorption_at_589_nm_per_μm": 1.9, "efficiency_of_an_ideal_solar_cell_0.5_μm_thick_by_direct_absorption_percent": 20.2}, "structure": {"cell": {"a": 5.306, "b": 13.1, "c": 13.167}, "sites": [["Ce", "4c", 0, 0.2002, 0.25], ["Y", "8f", 0, 0.1445, 0.5568], ["S", "4c", 0, 0.7604, 0.25], ["S", "8f", 0, 0.0474, 0.1213], ["S", "8f", 0, 0.3144, 0.0715]], "relaxed_in": "r²SCAN+rVV10", "starting_structure": "a calculated one from the Alexandria database"}, "ground_state": {"method": "r²SCAN+rVV10", "program": "dft", "energy_above_hull_meV_per_atom": 114, "magnetic_order": "none"}, "notes_on_the_results": {"notes": ["Every transition is moved up by 0.92 eV, which makes the least direct gap 1.93 eV, as in HSE06. The band gap in HSE06 is 1.90 eV, and without phonons nothing is absorbed between the two.", "The transition across r²SCAN+rVV10's least direct gap, at Γ, is forbidden or nearly so: its Kane energy 2|p|²/m is under 0.01 eV. The first transition at that point whose mean Kane energy is 1 eV or more lies 2.68 eV higher.", "Some polarisation reaches 1 per μm at 2.01 eV, and at 2.16 eV all of them do, a spread of 0.15 eV. By axis, it is first reached at 2.07 eV along a, 2.16 eV along b and 2.01 eV along c.", "Up to 9 eV, the mean ε₂, smoothed by 0.1 eV, has peaks of 5.0 at 2.7 eV, 6.2 at 5.2 eV, 5.7 at 5.8 eV and 6.6 at 7.9 eV.", "Light of 589 nm lies above the direct gap, so the index there is the real part of a complex one, which we haven't tested and which can change fast with the wavelength. The mean index rises by 0.3188 from 656 to 486 nm, for an Abbe number of 6.1, which doesn't count, since the crystal absorbs at or near those wavelengths.", "Sunlight (AM1.5G) offers 16.9 mA/cm² above the band gap of 1.90 eV, of which a film 500 nm thick on a mirror, with no reflection at its front, absorbs 13.7. With only the radiative loss of a perfect absorber with that gap, a film's efficiency would be 20.2%.", "Spin–orbit coupling, which is left out, narrows the least direct gap by 0.11 eV, and may move the onsets by as much.", "The remaining notes are on the crystal's structure and ground state.", "At its size, the gap in r²SCAN+rVV10 is typically 20 to 40% too narrow, by our tests, and can be under half the real one.", "Its Ce comes out tetravalent, with no moment, which is doubtful in a compound without N, O, F or Cl: in our tests Ce was trivalent in all 30 such compounds that had a gap and a measured structure, though most of their formulas ask for that. So the real crystal, if it exists, may have moments on Ce, and then a narrower gap or none, whatever the method's usual error."]}, "run_times": {"this_property": ["HSE06 single point with band energies (16 atoms, 30 k-points, bands at 7 k-points): 2.0 min on 32 vCPUs (Intel Xeon).", "r²SCAN+rVV10 single point with independent-particle optics (16 atoms, 80 k-points, 40-point k-mesh for the optics, 189 bands, k·p interpolation between the k-points): 4.0 min on 4 vCPUs (Intel Xeon).", "r²SCAN+rVV10 single point with independent-particle optics (16 atoms, 80 k-points, 1 k-point for the optics, 70 empty bands): 25 s on 16 vCPUs (Intel Xeon).", "Together these used 88 vCPU-minutes."]}}